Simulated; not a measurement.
{"material": "amorphous SiO₂/largely crystalline HfO₂ with an oxide layer of 50% Ba and 50% Ca", "family": "dipole layers between amorphous silica and largely crystalline hafnia", "design": {"dopant": "Ca", "codopant": "Ba", "share": 50}, "added_cations_1e14_per_cm2": {"Ba": 3.63, "Ca": 3.63}, "method": "Learned potentials made this structure. NEP89 quenched the two films, and PET-MAD relaxed them, and then, with every mass set to 25 u, melted the middle of the stack at 5000 K, held it at 3200 K for 4.5 ps, cooled it to 1400 K in 9 ps and then to 100 K, and relaxed it. r²SCAN at 500 eV (PAW, Γ point, dipole correction) then relaxed it for up to 12 steps, towards 0.12 eV/Å. Atoms tagged 0 stayed where the potentials put them, and those tagged 2 moved as one body. The undoped stacks' and crystalline oxides' values were calculated beforehand in the DFT code, with the same PAW files. A threshold shift is the vacuum step of a blank, which is the same stack with a layer of HfO₂, less this stack's.", "check_against_measurements": "This method missed its check: for six elements, differences between mean shifts were 0.32 V off, where 0.25 was allowed and predicting no change gives 0.44. That supports a large change's direction, and not its size. The other quantities are unchecked. No measured shift was compared for Ba. No measured shift was compared for Ca.", "limits": "There is no silicon channel, gate metal or fixed charge, and the layer was put at the interface by hand. The potentials have no explicit long-range electrostatics. PET-MAD's energies favour large dipoles more than r²SCAN's do, so it probably exaggerates differences between layers. The slab's free faces can set its gap. The melt's height is fixed by an assumed volume for each oxide, which the added thickness mostly repeats.", "note": "This is one small glass. Its step scatters from glass to glass by 0.6 to 1.2 V, depending on the layer, so only the mean of many is a prediction. A state's shares are as the DFT code divides it among the atoms, and another division would give other shares.", "zero_of_the_shifts": "The blank only adds HfO₂ to HfO₂, which should shift nothing, yet its vacuum step lies 0.26 ± 0.05 V from that of the stack with no layer, for an unknown cause. So the zero of these shifts is unsure by about that much, and those from the blank were mostly more negative than the measured ones.", "threshold_shift_of_all_cells_V": {"mean": -1.093, "standard_error": 0.077, "cells": 128, "mean_from_the_stack_with_no_layer": -0.828}, "r2SCAN": {"vacuum_step_hafnia_less_silica_eV": -0.406, "slab_gap_eV": 4.444, "highest_filled_state_shares": {"O": 0.93, "Si": 0.0, "Hf": 0.03, "Ba": 0.02, "Ca": 0.02}, "lowest_empty_state_shares": {"O": 0.43, "Si": 0.01, "Hf": 0.55, "Ba": 0.01, "Ca": 0.01}, "threshold_shift_V": -1.522, "largest_force_left_eV_per_angstrom": 0.055, "dopants": {"Ba": {"effective_coordination_number": 5.95, "oxygen_bond_angstrom": 2.727, "share_of_its_oxygens_on_Si": 0.52, "share_of_its_oxygens_on_Hf": 0.48}, "Ca": {"effective_coordination_number": 5.0, "oxygen_bond_angstrom": 2.352, "share_of_its_oxygens_on_Si": 0.35, "share_of_its_oxygens_on_Hf": 0.65}}, "Si_O_Si_bridges": 46, "oxygens_on_one_Si": 5, "O_O_bonds": 0}, "structure_from_the_learned_potentials": {"cell_angstrom": [10.5, 10.5, 29.0], "elements": "O O O O Si O O Si Si Si O O Si O O O O Si Si O O O O O Si Si O Si O O O O O Si Si Si O Si Si Si Si O O O O O O Si O O O O O O O O O O Si Si Si O O Si O O Si O O O Si O O O O O Hf O O Hf O O O O Hf O O O O O O O Hf O Hf O Hf O O Hf O O Hf Hf Hf Hf O Hf Hf O O Hf O O Hf O O O O O O Hf Hf O Hf O O O O O Hf Hf Hf O O Hf O Hf O O Hf O O O O O Ba Ca O O O Ca O Ba O Ca O Ca Ba Ba", "tags": "1011010000011000100100010110010101111111100011011001010111101110100100012111122221221221111122111222111211122112121221212111211212122222122112221111111111111111", "positions_angstrom": [[1.184, 6.086, 13.14], [8.428, 9.501, 7.339], [1.192, 2.425, 9.559], [1.634, 8.53, 12.38], [6.46, 1.243, 5.862], [7.842, 7.252, 11.882], [7.334, 5.438, 5.579], [0.918, 10.482, 6.376], [5.293, 10.36, 8.107], [8.407, 6.592, 6.038], [3.147, 2.494, 5.945], [8.865, 7.192, 14.305], [6.859, 8.173, 11.027], [2.041, 4.934, 5.916], [6.105, 4.55, 7.829], [6.341, 0.931, 7.455], [5.276, 10.438, 9.708], [0.314, 2.493, 8.189], [7.405, 8.448, 8.034], [2.073, 9.899, 10.147], [0.814, 1.424, 7.099], [8.409, 8.034, 5.207], [5.873, 8.886, 7.646], [2.844, 7.119, 9.717], [0.693, 5.272, 6.783], [6.256, 0.392, 10.902], [2.901, 2.272, 11.332], [3.574, 0.929, 5.99], [9.287, 2.164, 8.582], [4.75, 5.34, 9.937], [3.861, 0.274, 7.466], [3.585, 10.169, 12.672], [2.281, 0.068, 5.478], [0.762, 9.483, 9.23], [2.373, 7.203, 13.046], [0.434, 5.098, 12.102], [10.045, 9.633, 16.185], [1.28, 6.685, 9.518], [9.16, 1.273, 9.935], [8.248, 6.283, 13.159], [2.276, 10.001, 11.807], [7.872, 6.982, 7.53], [10.147, 10.115, 5.428], [5.003, 0.852, 5.192], [5.519, 1.454, 11.857], [0.355, 7.989, 9.702], [0.218, 3.897, 7.448], [4.458, 2.669, 11.399], [5.06, 2.88, 9.863], [9.927, 5.966, 6.012], [1.153, 6.205, 8.011], [5.357, 7.658, 10.77], [7.592, 0.254, 5.202], [3.516, 6.446, 12.084], [3.555, 4.084, 7.956], [7.606, 1.093, 10.336], [3.186, 7.416, 14.383], [4.728, 3.716, 12.576], [1.128, 2.21, 11.218], [6.264, 4.364, 6.197], [4.117, 6.647, 10.585], [9.989, 10.394, 9.686], [0.767, 5.571, 10.58], [4.898, 4.13, 8.869], [9.833, 2.034, 11.202], [6.743, 2.852, 5.748], [3.355, 4.049, 6.33], [0.964, 3.561, 12.235], [0.94, 9.397, 7.58], [4.732, 4.597, 5.642], [8.635, 9.6, 5.729], [7.581, 8.482, 9.624], [4.618, 9.526, 21.992], [9.342, 5.176, 12.497], [3.352, 2.64, 17.97], [3.474, 6.285, 17.952], [7.724, 5.948, 19.271], [7.387, 0.78, 23.752], [2.09, 9.524, 21.786], [0.847, 2.526, 23.374], [7.387, 7.782, 23.764], [6.302, 7.348, 19.068], [7.387, 4.275, 23.758], [4.944, 4.28, 23.801], [2.054, 2.717, 19.546], [4.944, 7.774, 23.803], [4.623, 2.528, 21.987], [3.494, 7.785, 20.137], [7.463, 2.668, 15.398], [1.852, 4.228, 15.675], [0.57, 10.051, 18.666], [3.218, 9.515, 18.009], [6.092, 2.527, 23.381], [9.866, 9.526, 21.995], [0.858, 0.539, 16.868], [5.348, 1.166, 16.601], [3.09, 4.459, 17.072], [4.945, 0.779, 23.803], [7.338, 6.035, 21.803], [6.091, 9.526, 23.384], [3.265, 4.287, 20.229], [1.021, 7.557, 19.458], [6.218, 2.982, 16.855], [0.842, 6.027, 23.377], [7.55, 2.568, 19.635], [2.039, 9.338, 19.677], [7.984, 9.595, 17.752], [3.504, 7.777, 22.272], [6.087, 6.028, 23.384], [4.782, 4.177, 15.959], [8.291, 0.714, 20.173], [8.751, 7.778, 22.285], [6.794, 4.346, 18.34], [7.337, 9.528, 21.799], [4.66, 7.977, 18.162], [4.621, 6.029, 21.984], [10.2, 4.28, 23.805], [5.302, 8.118, 16.334], [2.14, 7.78, 23.75], [7.603, 10.068, 14.849], [9.867, 6.03, 21.991], [2.316, 6.075, 19.681], [7.38, 9.414, 19.64], [3.003, 0.845, 20.01], [3.507, 4.278, 22.269], [1.458, 4.616, 18.536], [10.06, 1.6, 15.72], [2.094, 2.529, 21.786], [5.487, 9.769, 19.116], [2.141, 4.274, 23.743], [4.436, 0.808, 18.328], [3.509, 0.777, 22.269], [8.755, 4.279, 22.284], [10.2, 0.778, 23.804], [9.87, 2.53, 21.991], [0.846, 9.524, 23.376], [8.611, 7.832, 20.106], [8.758, 0.778, 22.281], [2.14, 0.775, 23.74], [8.647, 4.257, 20.156], [8.357, 0.595, 16.291], [2.091, 6.033, 21.79], [10.198, 7.775, 23.808], [7.343, 2.533, 21.797], [6.747, 9.618, 11.782], [8.031, 2.054, 17.776], [9.916, 4.002, 16.825], [4.036, 9.479, 14.942], [6.97, 5.441, 13.613], [8.694, 6.382, 17.641], [1.187, 0.741, 12.138], [7.517, 7.973, 16.041], [2.419, 0.412, 15.71], [7.576, 2.967, 12.974], [5.71, 2.066, 19.174], [9.933, 8.225, 18.061], [0.712, 2.096, 18.259], [4.79, 5.514, 14.007], [2.721, 2.342, 14.162], [9.697, 9.489, 13.522]]}, "structure_after_r2SCAN": {"cell_angstrom": [10.5, 10.5, 29.0], "elements": "O O O O Si O O Si Si Si O O Si O O O O Si Si O O O O O Si Si O Si O O O O O Si Si Si O Si Si Si Si O O O O O O Si O O O O O O O O O O Si Si Si O O Si O O Si O O O Si O O O O O Hf O O Hf O O O O Hf O O O O O O O Hf O Hf O Hf O O Hf O O Hf Hf Hf Hf O Hf Hf O O Hf O O Hf O O O O O O Hf Hf O Hf O O O O O Hf Hf Hf O O Hf O Hf O O Hf O O O O O Ba Ca O O O Ca O Ba O Ca O Ca Ba Ba", "tags": "1011010000011000100100010110010101111111100011011001010111101110100100012111122221221221111122111222111211122112121221212111211212122222122112221111111111111111", "positions_angstrom": [[1.186, 6.082, 13.085], [8.428, 9.501, 7.339], [1.213, 2.43, 9.538], [1.641, 8.524, 12.314], [6.46, 1.243, 5.862], [7.696, 7.088, 11.774], [7.334, 5.438, 5.579], [0.918, 10.482, 6.376], [5.293, 10.36, 8.107], [8.407, 6.592, 6.038], [3.147, 2.494, 5.945], [8.979, 7.274, 14.084], [6.812, 8.138, 10.974], [2.041, 4.934, 5.916], [6.105, 4.55, 7.829], [6.341, 0.931, 7.455], [5.287, 10.45, 9.701], [0.314, 2.493, 8.189], [7.405, 8.448, 8.034], [2.092, 9.878, 10.089], [0.814, 1.424, 7.099], [8.409, 8.034, 5.207], [5.873, 8.886, 7.646], [2.813, 7.102, 9.712], [0.693, 5.272, 6.783], [6.256, 0.363, 10.918], [2.95, 2.311, 11.292], [3.574, 0.929, 5.99], [9.287, 2.164, 8.582], [4.728, 5.322, 9.942], [3.861, 0.274, 7.466], [3.654, 10.109, 12.56], [2.281, 0.068, 5.478], [0.76, 9.468, 9.22], [2.361, 7.207, 13.02], [0.443, 5.072, 12.076], [9.915, 9.54, 15.956], [1.255, 6.675, 9.52], [9.175, 1.262, 9.937], [8.277, 6.272, 13.087], [2.316, 9.969, 11.744], [7.872, 6.982, 7.53], [10.147, 10.115, 5.428], [5.003, 0.852, 5.192], [5.531, 1.456, 11.847], [0.329, 7.981, 9.693], [0.218, 3.897, 7.448], [4.507, 2.692, 11.36], [5.111, 2.864, 9.822], [9.927, 5.966, 6.012], [1.153, 6.205, 8.011], [5.306, 7.695, 10.628], [7.592, 0.254, 5.202], [3.54, 6.468, 12.079], [3.555, 4.084, 7.956], [7.634, 1.045, 10.376], [3.144, 7.421, 14.368], [4.82, 3.77, 12.499], [1.174, 2.211, 11.199], [6.264, 4.364, 6.197], [4.094, 6.643, 10.566], [9.994, 10.383, 9.67], [0.736, 5.543, 10.545], [4.898, 4.13, 8.869], [9.873, 2.008, 11.194], [6.743, 2.852, 5.748], [3.355, 4.049, 6.33], [0.998, 3.553, 12.204], [0.94, 9.397, 7.58], [4.732, 4.597, 5.642], [8.635, 9.6, 5.729], [7.601, 8.491, 9.615], [4.524, 9.379, 21.734], [9.344, 5.136, 12.443], [3.198, 2.48, 17.72], [3.397, 6.142, 17.714], [7.635, 5.821, 19.041], [7.293, 0.633, 23.494], [1.995, 9.378, 21.528], [0.753, 2.38, 23.116], [7.293, 7.636, 23.505], [6.204, 7.217, 18.925], [7.292, 4.128, 23.5], [4.85, 4.134, 23.542], [1.922, 2.582, 19.311], [4.849, 7.628, 23.545], [4.528, 2.382, 21.729], [3.411, 7.641, 19.882], [7.263, 2.457, 15.207], [1.739, 4.089, 15.463], [0.529, 9.927, 18.387], [3.164, 9.335, 17.735], [5.998, 2.38, 23.122], [9.771, 9.379, 21.737], [0.71, 0.462, 16.611], [5.124, 1.001, 16.309], [2.95, 4.323, 16.874], [4.851, 0.632, 23.545], [7.244, 5.888, 21.544], [5.996, 9.379, 23.126], [3.164, 4.135, 19.963], [0.941, 7.425, 19.195], [6.057, 2.82, 16.692], [0.748, 5.88, 23.118], [7.46, 2.434, 19.393], [1.969, 9.192, 19.412], [7.875, 9.46, 17.511], [3.41, 7.63, 22.013], [5.992, 5.881, 23.126], [4.659, 4.036, 15.777], [8.186, 0.577, 19.915], [8.657, 7.632, 22.027], [6.684, 4.236, 18.108], [7.242, 9.381, 21.54], [4.601, 7.815, 17.935], [4.527, 5.882, 21.726], [10.105, 4.134, 23.547], [5.301, 7.891, 16.121], [2.046, 7.633, 23.492], [7.458, 9.946, 14.63], [9.773, 5.884, 21.732], [2.225, 5.945, 19.438], [7.285, 9.261, 19.397], [2.898, 0.699, 19.748], [3.413, 4.131, 22.01], [1.343, 4.488, 18.307], [9.903, 1.493, 15.424], [2.0, 2.382, 21.528], [5.401, 9.643, 18.856], [2.046, 4.127, 23.485], [4.299, 0.648, 18.088], [3.415, 0.63, 22.011], [8.661, 4.132, 22.025], [10.106, 0.632, 23.545], [9.775, 2.384, 21.733], [0.751, 9.378, 23.118], [8.545, 7.693, 19.848], [8.663, 0.631, 22.022], [2.046, 0.628, 23.482], [8.569, 4.115, 19.889], [8.217, 0.477, 16.057], [1.997, 5.886, 21.532], [10.104, 7.628, 23.549], [7.248, 2.386, 21.539], [6.72, 9.559, 11.768], [7.948, 1.938, 17.54], [9.785, 3.893, 16.615], [4.093, 9.465, 14.876], [7.056, 5.467, 13.743], [8.587, 6.269, 17.4], [1.268, 0.735, 12.076], [7.509, 7.841, 15.785], [2.284, 0.294, 15.498], [7.578, 2.996, 12.874], [5.622, 1.952, 18.805], [9.852, 8.107, 17.817], [0.562, 1.994, 18.021], [4.83, 5.574, 14.036], [2.901, 2.25, 14.097], [9.688, 9.595, 13.336]]}, "run_times": ["melt and quench of 2 cells with the learned potential PET-MAD, 64 runs (160 atoms): 1,966 to 6,242 s each on 4 vCPUs (AMD EPYC, Intel Xeon).", "r²SCAN relaxation, 128 runs (160 atoms): 118 to 1,112 s each on 16 vCPUs (AMD EPYC, Intel Xeon).", "HSE06 single point, 4 runs (160 atoms): 519 to 1,405 s each on 16 vCPUs (AMD EPYC, Intel Xeon)."]}